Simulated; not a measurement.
{"formula": "Nb2O5", "space_group": "C2/m", "property": "surface energy and band edges", "of": {"face": "(3 1 1)", "termination": "half a plane of O, with half a plane of Nb at 1.05 Å, half a plane of O at 2.08 Å and O at 2.22 Å beneath it as cut"}, "method": {"name": "r²SCAN on a slab, with HSE06 for the band edges that are marked so", "program": "dft", "known_error": "In our tests on ten faces, ionisation energies were on average 0.4 eV off in HSE06 and 0.8 in r²SCAN, and up to 1.1 and 1.7 too low (MgO), and seven faces' affinities 0.3 and 0.4 eV off on average, and up to 0.9 and 1.2; the surface energy is untested."}, "notes": ["The cut isn't flat, but goes round some atoms.", "The cut breaks 14.1 Nb–O (1.99 to 2.21 Å) bonds per nm², for the two new faces together.", "The slab is bare and stoichiometric. A learned potential (PET-OMat) chose its cut and starting positions, from which r²SCAN relaxed it, with its middle held. A reconstruction may have been missed.", "The remaining notes are on the crystal's structure and ground state.", "The gap in r²SCAN is typically 20 to 30% too narrow, by our tests."], "caution": "Some of these results are doubtful; see the notes after them.", "structure": {"cell": {"a": 12.895, "b": 3.824, "c": 3.983, "beta": 90.7}, "sites": [["Nb", "4i", 0.1464, 0, 0.0665], ["O", "2a", 0, 0, 0], ["O", "4i", 0.1488, 0, 0.5121], ["O", "4i", 0.3152, 0, 0.996]], "relaxed_in": "r²SCAN", "starting_structure": "a calculated one from the Materials Project", "slab": {"atoms": 56, "thickness_A": 18.5, "surface_cell": {"a": 5.52, "b": 7.86, "gamma": 101.8}}}, "values": {"surface_energy_J_per_m2": 0.62, "ionisation_energy_eV": 8.71, "electron_affinity_eV": 5.98, "ionisation_energy_hse06_eV": 9.53, "electron_affinity_hse06_eV": 5.8, "gap_at_face_eV": 2.73, "tensile_surface_stress_averaged_over_directions_N_per_m": -1.0, "outer_atoms_move_out_from_slab_middle_A": {"O": 0.19}}, "measured": ["Measured on Nb2O5 (phase not stated): electron affinity 4.25 eV.", "Measured on Nb2O5 (phase not stated): electron affinity 4.25 eV (from conduction band minimum versus vacuum).", "Measured on Nb2O5 (phase not stated): ionisation energy 7.79 eV."], "ground_state": {"method": "r²SCAN", "program": "dft", "energy_above_hull_meV_per_atom": 8, "magnetic_order": "none"}, "notes_on_the_results": {"notes": ["Relaxing moves O atoms by up to 1.9 Å, so the values are of a face that has rearranged, and may no longer end as it was cut.", "The remaining notes are on the crystal's structure and ground state.", "The crystal lies 8 meV per atom above another structure of this formula, a measured one (COD 1528678) in space group C2/c."]}, "run_times": {"this_property": ["The learned potential PET-OMat, first guess at the structure, which DFT may not use (7 atoms): 12 s on 4 vCPUs (Intel Xeon).", "The learned potential PET-OMat, screening and relaxations of candidate slabs, 3 runs (at most 128 atoms): from 42 s (1 face) to 5.1 min (14 faces) on 16 vCPUs (AMD EPYC), summing to 7.1 min.", "r²SCAN relaxation in a fixed cell, 6 runs (cell with vacuum): from 6 s (14 atoms, 25 k-points, 3 steps) to 2.0 min (35 atoms, 9 k-points, 14 steps) on 16 vCPUs, summing to 5.7 min.", "r²SCAN single point, 4 runs (cell with vacuum): from 10 s (28 atoms, 18 k-points) to 43 s (56 atoms, 12 k-points) on 16 vCPUs, summing to 1.8 min.", "r²SCAN single point, 8 runs: from 7 s (7 atoms, 126 k-points) to 45 s (35 atoms, 6 k-points, cell with vacuum) on 4 vCPUs (Intel Xeon), summing to 2.7 min.", "r²SCAN single point with band energies, 3 runs (cell with vacuum): from 13 s (21 atoms, 36 k-points, bands at 39 k-points) to 1.8 min (56 atoms, 12 k-points, bands at 29 k-points) on 16 vCPUs, summing to 2.7 min.", "r²SCAN single point with band energies, 2 runs (7 atoms, bands at 1 k-point): 5 s (100 k-points) and 5 s (72 k-points) on 4 vCPUs (Intel Xeon).", "HSE06 single point with band energies (7 atoms, 100 k-points, bands at 2 k-points): 15 s on 16 vCPUs (AMD EPYC).", "HSE06 single point, 3 runs (cell with vacuum): from 36 s (14 atoms, 16 k-points) to 12 min (35 atoms, 6 k-points) on 16 vCPUs, summing to 15 min.", "Together these used 8.9 vCPU-hours.", "These runs were for 3 cuts of its faces together."]}}